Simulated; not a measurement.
{"formula": "C18H32CdN6O6S2", "space_group": "P-1", "property": "orbital make-up of the electronic states", "method": {"name": "r²SCAN+rVV10, with Löwdin's projections of the states", "program": "our DFT code", "known_error": "In our tests on 61 crystals, our DFT code and VASP agreed within 0.05 eV on a centre and 1 point on a share nine times in ten, but another choice of orbitals often changes a share by 10 to 60% of itself, and typically moves a centre by 0.1 eV, or by 0.3 for an early metal's d and 0.7 for a metal's p."}, "notes": ["Our DFT code projects the states on free atoms' orbitals, made orthogonal by Löwdin's method, and our own script averages over energy, so counts and shares are approximate.", "A shell's centre is the mean energy of the middle 80% of its filled states, over all its element's atoms, and its marks are the means around their 10% and 90% points. Its count includes its share of the bonds, so a formally empty shell has one too.", "In our tests against measurement (in arXiv:1505.05245 and arXiv:2007.11150), r²SCAN put the d states of Zn and Cd 1.6 to 3.2 eV too high.", "Energies are from the valence-band top, and states are counted down to −12 eV, or −17 for Cd 4d. A shell may have gaps between its marks, so its centre is a mean and needn't be a level. Weight in a distant band can pull a mark far out, and the centre too.", "The shares of the highest filled and the lowest empty state are means over any states that are degenerate with them. Those within 0.3 eV can differ, since a flatter band nearby can outweigh that state.", "The rest of the states lies in shells that aren't named, such as most elements' outer s, or in no orbital, as between the atoms. Most metals' empty p shells aren't projected on, so their neighbours' counts and shares take in part of that weight.", "The remaining notes are on the crystal's structure and ground state.", "In a crystal of molecules, the gap in r²SCAN+rVV10 was typically 35 to 45% narrower than by G₀W₀ in our tests."], "caution": "Some of these results are doubtful; see the notes after them.", "structure": {"cell": {"a": 7.975, "b": 8.375, "c": 10.065, "alpha": 111.55, "beta": 91.29, "gamma": 115.15}, "sites": [["N", "2i", 0.031, 0.7392, 0.0199], ["N", "2i", 0.1218, 0.1111, 0.2533], ["N", "2i", 0.276, 0.0813, 0.8965], ["H", "2i", -0.0097, 0.8163, 0.5548], ["H", "2i", 0.0262, 0.7301, 0.6835], ["H", "2i", 0.0863, 0.3495, 0.9555], ["H", "2i", 0.0513, 0.8806, 0.3154], ["H", "2i", 0.0531, 0.6544, 0.927], ["H", "2i", 0.2412, 0.2389, 0.2841], ["H", "2i", 0.2173, 0.1555, 0.7314], ["H", "2i", 0.2266, 0.7338, 0.1645], ["H", "2i", 0.233, 0.672, 0.3516], ["H", "2i", 0.2365, 0.6329, 0.5801], ["H", "2i", 0.2955, 0.0453, 0.3647], ["H", "2i", 0.3206, 0.9227, 0.1063], ["H", "2i", 0.3207, -0.0003, 0.6782], ["H", "2i", 0.3381, 0.0013, 0.9069], ["H", "2i", 0.3754, 0.2231, 0.9482], ["H", "2i", 0.4353, 0.5849, 0.1818], ["Cd", "1a", 0, 0, 0], ["C", "2i", 0.0242, 0.8545, 0.6723], ["C", "2i", 0.1677, 0.97, 0.2783], ["C", "2i", 0.1972, 0.8377, 0.1402], ["C", "2i", 0.2187, 0.0303, 0.7408], ["C", "2i", 0.3273, 0.5987, 0.509], ["C", "2i", 0.3264, 0.6212, 0.3808], ["C", "2i", 0.4413, 0.5246, 0.548], ["C", "2i", 0.4397, 0.5719, 0.285], ["C", "2i", 0.4457, 0.4978, 0.6797], ["O", "2i", 0.1158, 0.4669, 0.7342], ["O", "2i", 0.3494, 0.5237, 0.9286], ["O", "2i", 0.3971, 0.7818, 0.8515], ["S", "2i", 0.3155, 0.5729, 0.8089]], "relaxed_in": "r²SCAN+rVV10", "starting_structure": "a measured one from the Crystallography Open Database"}, "values": {"filled_shells": {"N 2p": {"electrons_per_atom": 4.0, "centre_eV": -4.58, "lower_mark_eV": -8.3, "upper_mark_eV": -0.5}, "H 1s": {"electrons_per_atom": 0.6, "centre_eV": -5.61, "lower_mark_eV": -9.7, "upper_mark_eV": -2.4}, "Cd 4d": {"electrons_per_atom": 10.0, "centre_eV": -6.1, "lower_mark_eV": -6.9, "upper_mark_eV": -5.0}, "C 2p": {"electrons_per_atom": 2.9, "centre_eV": -5.04, "lower_mark_eV": -9.1, "upper_mark_eV": -1.7}, "O 2p": {"electrons_per_atom": 4.9, "centre_eV": -3.15, "lower_mark_eV": -6.8, "upper_mark_eV": -1.0}, "S 3p": {"electrons_per_atom": 1.5, "centre_eV": -6.89, "lower_mark_eV": -11.0, "upper_mark_eV": -4.5}}, "shares_within_0.3_eV_of_the_valence_band_top_percent": {"N 2p": 68, "H 1s": 8, "Cd 4d": 8, "C 2p": 7, "O 2p": 1, "the rest": 7}, "shares_within_0.3_eV_of_the_conduction_band_bottom_percent": {"C 2p": 91, "O 2p": 3, "S 3p": 1, "the rest": 4}, "shares_of_the_highest_filled_state_percent": {"N 2p": 70, "H 1s": 9, "Cd 4d": 9, "C 2p": 5, "O 2p": 1, "the rest": 7}, "shares_of_the_lowest_empty_state_percent": {"C 2p": 91, "O 2p": 3, "S 3p": 1, "the rest": 5}}, "ground_state": {"method": "r²SCAN+rVV10", "program": "our DFT code", "energy_above_hull_meV_per_atom": 156, "magnetic_order": "none"}, "notes_on_the_results": {"notes": ["What a shell has below the lowest energy that is counted, as in the 2s bands of N, O and F, is left out, so its count can be short. That limit may run through a band here, so the marks and centres of S 3p may depend on it.", "The remaining notes are on the crystal's structure and ground state.", "Its volume ends 6% smaller than in the measured structure from which it began. The calculation leaves out thermal and zero-point expansion."]}, "run_times": {"this_property": ["Our DFT code, r²SCAN+rVV10 single point with density of states (65 atoms, 48 k-points, 384-point k-mesh for the density of states): 3.5 min on 16 vCPUs (Intel Xeon)."]}}